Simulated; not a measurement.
{"material": "amorphous Zn₄₄In₃₀Ga₂₆ oxide", "nominal_atomic_percent": {"Ga": 11.4, "In": 13.16, "O": 56.14, "Zn": 19.3}, "how_its_cells_were_made": "The learned potential PET-MAD-S 1.6 cooled 6 melts of about 98 atoms (starting temperature 3100 to 3600 K) at 68 to 79 K/ps, with its pressure corrected to DFT's, to 45% of their starting temperature, and then to 300 K in a few ps. VASP, in r²SCAN+rVV10 without spin, then relaxed each glass's atoms and volume at 0 K. Springs kept the hot anions from pairing. So fast a quench leaves more disorder than a real glass has, and the composition may really crystallise or unmix.", "cell": "Number 4 of 6. One cell's values scatter about the glass's.", "atoms_in_the_cell": {"Ga": 11, "In": 13, "O": 55, "Zn": 19}, "structure": {"method": "A learned potential's quench, last relaxed in r²SCAN+rVV10 by our DFT code.", "cubic_cell_side_angstrom": 10.585, "positions_angstrom": {"Ga": [[0.22, 8.77, 3.18], [7.39, 1.38, 5.66], [6.27, 0.78, 8.79], [6.92, 4.38, 5.45], [4.6, 2.3, 6.28], [9.45, 7.22, 7.69], [9.79, 4.11, 7.11], [6.59, 7.21, 7.02], [1.33, 6.03, 5.96], [0.68, 5.74, 2.12], [4.57, 9.69, 5.75]], "In": [[1.46, 1.43, 8.68], [4.18, 6.03, 1.13], [4.13, 5.45, 6.72], [7.84, 9.08, 4.91], [1.51, 8.86, 7.83], [6.3, 9.29, 1.2], [4.23, 8.63, 9.08], [9.17, 5.4, 10.4], [5.49, 1.54, 3.21], [7.38, 6.04, 2.22], [1.67, 5.54, 9.27], [10.31, 0.82, 5.54], [8.69, 1.76, 0.21]], "O": [[8.87, 2.21, 4.76], [8.46, 7.32, 6.0], [6.22, 5.19, 0.59], [4.21, 0.81, 4.95], [2.87, 6.32, 5.06], [9.93, 1.8, 2.06], [5.22, 3.84, 7.57], [8.54, 0.02, 6.4], [3.13, 2.06, 7.49], [0.62, 0.03, 7.33], [7.08, 7.97, 3.1], [5.04, 5.76, 3.0], [5.11, 7.73, 0.35], [2.17, 5.02, 7.35], [10.51, 0.9, 10.0], [10.53, 4.89, 5.55], [10.13, 5.5, 8.39], [0.3, 9.09, 1.34], [7.88, 4.97, 4.0], [9.9, 8.63, 8.88], [4.46, 3.12, 2.22], [6.2, 8.85, 6.24], [2.43, 7.01, 1.91], [3.59, 3.69, 5.38], [0.28, 2.69, 7.34], [7.73, 6.76, 8.39], [7.29, 2.32, 1.98], [5.96, 1.12, 6.98], [0.49, 7.49, 6.67], [0.01, 6.94, 3.42], [2.73, 2.11, 10.19], [5.07, 6.86, 8.14], [0.51, 6.09, 0.3], [2.17, 1.18, 2.11], [8.34, 3.64, 9.88], [5.95, 5.97, 5.7], [1.77, 4.26, 2.58], [5.71, 2.32, 9.75], [2.64, 9.84, 10.05], [7.98, 3.97, 6.91], [4.41, 8.74, 4.19], [9.58, 9.87, 3.96], [8.16, 7.14, 0.51], [1.7, 9.31, 4.06], [2.33, 7.48, 9.2], [1.32, 1.81, 4.73], [6.13, 2.78, 5.0], [3.48, 9.31, 7.19], [6.96, 0.29, 4.11], [4.95, 0.14, 1.76], [8.17, 10.21, 1.04], [5.86, 9.81, 9.59], [9.41, 4.87, 1.94], [3.29, 4.71, 10.34], [8.04, 1.09, 8.93]], "Zn": [[1.9, 3.05, 6.19], [3.72, 4.43, 3.64], [4.01, 3.12, 9.05], [0.88, 2.57, 3.01], [8.71, 3.32, 3.06], [2.77, 3.2, 1.18], [0.7, 0.45, 1.1], [9.27, 8.76, 0.2], [6.93, 3.55, 8.55], [3.5, 0.55, 0.63], [2.83, 7.77, 3.72], [6.47, 6.67, 9.85], [8.51, 0.57, 2.82], [5.51, 7.23, 4.15], [2.58, 0.42, 3.9], [9.31, 6.15, 4.65], [9.35, 10.46, 8.29], [1.85, 8.25, 0.44], [5.98, 3.28, 0.86]]}}, "density": {"method": "The volume that VASP's r²SCAN+rVV10 gave after the learned potential's quench.", "known_error": "It was 4% from the measured density (root mean square) in 45 oxide glasses and dense films.", "g_per_cm3": 6.14}, "thermal_conductivity": {"method": "Calculated by the harmonic theory of Allen and Feldman, in r²SCAN+rVV10 without spin, by our plane-wave PAW DFT code. That relaxed the cell's atoms again at its volume, to 0.003 eV/Å, and found its force constants by perturbation theory, at 500 eV and Γ. They were interpolated to 4×4×4 wavevectors, with the long-ranged forces of the Born charges. A mode's diffusivity sums its couplings to the others by the heat flux, and we gave that sum's delta function a Gaussian's standard deviation of 1 meV, which is four spacings of the lower half of the modes. The modes have Bose–Einstein statistics, and the structure is frozen at every temperature. Anharmonicity, the long free paths of sound waves, any electrons' heat and a film's interfaces are left out.", "known_error": "It usually reads low, and it failed its check on films. For about 55 bulk oxide glasses at room temperature, it gave a median 0.8 of the measured value, and 0.65 to 1.1 for eight in ten. About a quarter of those were measured as diffusivities, which we multiplied by our own heat capacities. For 19 oxide and nitride films the median was 0.8 too, but that range was 0.5 to 1.6, and it predicted the changes between one laboratory's films no better than assuming none. In–Zn and In–Ga–Zn oxides read 0.45 to 0.75, and no oxide of Hf or Zr could be checked. Other temperatures are nearly unchecked, and the cold values can be much lower still, as Si₃N₄'s was at 100 K.", "at_300_k_w_per_m_k": 0.846, "along_x_y_and_z_at_300_k_w_per_m_k": [0.932, 0.776, 0.83], "by_temperature_w_per_m_k": {"100 K": 0.487, "150 K": 0.636, "200 K": 0.735, "250 K": 0.801, "300 K": 0.846, "400 K": 0.9, "500 K": 0.929, "600 K": 0.946}}, "dielectric_response": {"method": "Perturbation theory in r²SCAN+rVV10 by our DFT code, on a shifted 2×2×2 mesh, with the ions' part from the harmonic modes at Γ. One soft mode can dominate that part in a cell.", "known_error": "These weren't themselves checked against measurements. In 356 oxide cells both constants were a median 2% above those of a method in VASP, whose static constant erred by about 25% against measured oxides. That one was 1.6 to 1.8 times too high for five of nine films with much La or Zr, and only 0.4 to 0.6 of the four highest measured constants, those of Nb₂O₅, SrTa₂O₆, LaLuO₃ and a bismuth borate.", "electronic_dielectric_constant": 4.23, "static_dielectric_constant": 14.9, "mean_born_charges_e": {"Ga": 2.97, "In": 3.25, "O": -2.1, "Zn": 2.15}}, "run_times": ["r²SCAN+rVV10 relaxation, perturbation theory with a field and Allen–Feldman sums in our DFT code (98 atoms): 572 s on 16 vCPUs (AMD EPYC)."]}